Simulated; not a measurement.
{"material": "amorphous Al₂₉Zr₂₉La₂₅Hf₁₇ oxide", "family": "amorphous high-κ oxides", "design": {"base": "Zr", "second": "Hf", "second_percent": 17, "third": "Al", "third_percent": 29, "fourth": "La", "fourth_percent": 25, "nitrogen": 0}, "nominal_atomic_percent": {"Al": 10.62, "Hf": 6.23, "La": 9.16, "O": 63.37, "Zr": 10.62}, "method": "One cell of this glass, which learned potentials quenched from the melt and DFT then relaxed. One cell's values scatter about the glass's. Springs kept the hot anions from pairing. So fast a quench leaves more disorder than a real glass has, and the composition may really crystallise or unmix. VASP then calculated the cells in r²SCAN+rVV10 at one k-point, without spin. A cell counts as relaxed if no force is over 0.15 eV/Å. A learned potential proposes how the ions follow a strain or a field, and directions in which it slides are pinned. That can leave one cell's modulus a fifth too high. The moduli are Voigt's averages, an upper bound. Neighbours are counted within 1.32 times the cation's usual distance to its three nearest anions, and their means are over the cations. The mean bond length averages each kind of bond's median. The formation energy is from the elements' crystals and molecules, whose runs had their own cutoff and k-meshes, with no correction. The electrons' responses are plain r²SCAN's. The spectrum is of independent electrons on a finer mesh, with the empty bands raised by HSE06's shift. Tauc's line is fitted where α is 30,000 to 200,000 per cm, and no gap is given where it ends well below the cells' lowest transitions. The index is at 633 nm, from ε∞ in a finite field, with that spectrum's dispersion.", "check_against_measurements": {"summary": "Against measurements on dense films and bulk glasses of oxides and oxynitrides, this method's mean error, and its root-mean-square error in a change, were: density 1% low and 5% (45 cases); Young's modulus 18% low and 21% (29 cases); index 1% high and 3% (34 cases); dielectric constant κ 3% low and 37% (76 cases); Tauc gap 13% low and 23% (31 cases, and 1 with no value). Over amorphous materials of all sorts, they were 1% high and 2% for 50 bond lengths, and 1% high and 13% for 53 coordination numbers. No formation energy or thermal conductivity was compared.", "properties": {"density": {"bar": "met", "least_change_taken_as_resolved": "12%"}, "Young's modulus": {"bar": "missed, with an error in a change of 21% (23% among films), against a bar of 11% and 64% for predicting no change", "least_change_taken_as_resolved": "26%"}, "refractive index": {"bar": "missed, with an error in a change of 4.1% among films, against a bar of 3.5% and 19% for predicting no change", "least_change_taken_as_resolved": "7%"}, "dielectric constant κ": {"bar": "missed, with an error in a change of 37% (45% among films), against a bar of 15% and 90% for predicting no change", "least_change_taken_as_resolved": "57%"}, "Tauc gap": {"bar": "missed, with an error in a change of 23%, against a bar of 9% and 39% for predicting no change", "least_change_taken_as_resolved": "26%"}, "mean bond length": {"bar": "missed, with an error in a change of 2.7% among films, against a bar of 2% and 22% for predicting no change", "least_change_taken_as_resolved": "4%"}, "mean coordination number": {"bar": "missed, with an error in a change of 13% (15% among films), against a bar of 10% and 69% for predicting no change", "least_change_taken_as_resolved": "17%"}}}, "atoms_in_the_cell": {"Al": 11, "Hf": 7, "La": 9, "O": 64, "Zr": 10}, "density_g_per_cm3": 5.938, "youngs_modulus_gpa": 127.814, "mean_coordination": 6.027, "mean_bond_length_angstrom": 2.171, "formation_energy_ev_per_atom": -3.599, "bulk_modulus_gpa": 112.223, "shear_modulus_gpa": 48.777, "failures": [], "structure_from_the_learned_potential": {"cubic_cell_side_angstrom": 11.001, "positions_angstrom": {"Al": [[1.297, 9.944, 4.032], [1.85, 1.32, 5.941], [9.501, 7.019, 3.992], [0.354, 0.442, 8.029], [5.886, 6.979, 1.149], [6.028, 9.761, 6.555], [3.759, 5.016, 10.308], [8.2, 1.669, 4.249], [10.927, 10.275, 1.774], [1.389, 0.132, 10.441], [5.005, 8.306, 3.959]], "Hf": [[7.477, 9.799, 2.323], [0.313, 5.073, 1.726], [1.887, 6.691, 4.344], [2.286, 5.675, 7.616], [5.166, 7.763, 9.224], [0.417, 1.752, 3.48], [0.599, 3.163, 9.224]], "La": [[4.934, 1.128, 4.238], [9.463, 2.205, 0.718], [8.797, 6.102, 10.853], [2.114, 7.963, 0.778], [9.094, 9.946, 10.047], [10.196, 3.945, 6.121], [3.828, 2.319, 8.319], [9.297, 9.993, 5.573], [2.603, 9.206, 7.026]], "O": [[9.506, 2.31, 3.238], [7.747, 0.01, 3.939], [6.179, 6.638, 7.861], [3.432, 7.776, 3.501], [8.968, 1.755, 5.816], [7.191, 2.932, 1.281], [6.609, 7.312, 10.535], [0.104, 6.584, 0.479], [1.328, 8.573, 5.104], [9.598, 10.842, 7.856], [2.445, 4.244, 9.144], [2.1, 5.983, 2.228], [3.033, 4.912, 4.328], [7.166, 5.887, 1.584], [2.16, 0.514, 4.119], [3.146, 3.911, 0.562], [5.022, 1.311, 10.395], [0.921, 5.71, 6.002], [5.465, 4.928, 3.401], [8.376, 5.677, 4.355], [3.953, 2.516, 2.564], [6.842, 2.699, 4.041], [10.982, 6.289, 3.478], [3.587, 6.512, 9.245], [0.897, 2.623, 5.17], [6.862, 0.271, 6.807], [9.199, 10.582, 1.405], [2.124, 1.882, 10.18], [5.798, 7.103, 4.996], [9.769, 2.83, 8.098], [8.649, 5.581, 7.429], [7.997, 1.306, 9.919], [2.886, 10.982, 0.661], [9.347, 4.604, 1.866], [1.691, 10.472, 8.801], [7.439, 8.734, 6.426], [1.31, 7.532, 8.028], [0.37, 9.739, 0.082], [3.298, 6.849, 6.178], [5.218, 4.208, 9.673], [0.616, 0.984, 1.504], [5.05, 9.732, 5.047], [9.621, 7.493, 5.781], [8.746, 8.446, 3.304], [1.159, 9.167, 2.459], [0.802, 10.892, 6.331], [5.964, 8.263, 2.412], [6.522, 4.759, 6.138], [1.279, 3.272, 2.406], [0.225, 5.039, 8.265], [4.964, 9.264, 7.898], [10.71, 10.762, 3.691], [5.563, 10.887, 2.327], [9.483, 7.777, 9.108], [0.003, 3.794, 0.009], [6.945, 9.933, 0.31], [10.864, 1.058, 9.778], [4.405, 6.049, 0.82], [4.272, 8.8, 10.773], [1.343, 2.001, 7.631], [3.847, 4.377, 6.994], [6.511, 2.66, 8.127], [7.886, 4.25, 9.863], [3.575, 1.199, 6.288]], "Zr": [[6.782, 4.704, 8.175], [6.527, 2.682, 10.437], [3.732, 4.649, 2.42], [4.969, 10.58, 0.456], [7.448, 4.383, 2.877], [7.506, 6.744, 6.064], [4.685, 5.398, 5.435], [2.543, 2.047, 1.161], [10.448, 6.868, 7.658], [8.187, 1.486, 7.763]]}}, "structure_relaxed_by_dft": {"cubic_cell_side_angstrom": 10.979, "positions_angstrom": {"Al": [[1.289, 9.92, 4.024], [1.847, 1.328, 5.927], [9.486, 6.998, 3.981], [0.345, 0.446, 8.008], [5.884, 6.97, 1.13], [6.016, 9.752, 6.553], [3.749, 5.004, 10.296], [8.194, 1.672, 4.245], [10.898, 10.253, 1.773], [1.381, 0.131, 10.419], [4.997, 8.292, 3.941]], "Hf": [[7.461, 9.788, 2.322], [0.335, 5.056, 1.718], [1.882, 6.685, 4.333], [2.282, 5.672, 7.609], [5.152, 7.734, 9.2], [0.428, 1.743, 3.473], [0.597, 3.17, 9.193]], "La": [[4.948, 1.128, 4.242], [9.445, 2.205, 0.711], [8.804, 6.061, 10.818], [2.114, 7.949, 0.764], [9.06, 9.907, 10.027], [10.169, 3.955, 6.074], [3.818, 2.31, 8.311], [9.271, 9.98, 5.569], [2.61, 9.203, 6.997]], "O": [[9.495, 2.324, 3.241], [7.728, 0.016, 3.936], [6.107, 6.603, 7.803], [3.414, 7.79, 3.49], [8.966, 1.745, 5.808], [7.18, 2.911, 1.294], [6.612, 7.275, 10.483], [0.131, 6.55, 0.449], [1.303, 8.558, 5.105], [9.575, 10.816, 7.843], [2.441, 4.233, 9.133], [2.103, 5.98, 2.228], [3.027, 4.913, 4.327], [7.167, 5.89, 1.589], [2.143, 0.522, 4.117], [3.11, 3.915, 0.568], [4.983, 1.312, 10.394], [0.906, 5.718, 5.99], [5.464, 4.918, 3.401], [8.388, 5.64, 4.368], [3.953, 2.508, 2.562], [6.83, 2.697, 4.051], [10.963, 6.27, 3.463], [3.562, 6.498, 9.239], [0.903, 2.636, 5.154], [6.85, 0.286, 6.765], [9.175, 10.566, 1.404], [2.119, 1.877, 10.154], [5.793, 7.092, 4.973], [9.743, 2.843, 8.068], [8.626, 5.597, 7.447], [7.966, 1.295, 9.897], [2.869, 10.935, 0.646], [9.344, 4.599, 1.862], [1.692, 10.463, 8.775], [7.421, 8.715, 6.451], [1.318, 7.532, 8.01], [0.352, 9.72, 0.077], [3.293, 6.842, 6.167], [5.207, 4.202, 9.664], [0.622, 0.974, 1.493], [5.042, 9.708, 5.047], [9.601, 7.491, 5.76], [8.711, 8.412, 3.283], [1.146, 9.141, 2.456], [0.786, 10.881, 6.309], [5.947, 8.25, 2.394], [6.534, 4.734, 6.125], [1.275, 3.26, 2.399], [0.235, 5.039, 8.243], [4.959, 9.264, 7.902], [10.682, 10.74, 3.669], [5.546, 10.858, 2.329], [9.472, 7.769, 9.102], [10.978, 3.79, 10.979], [6.928, 9.898, 0.303], [10.837, 1.066, 9.75], [4.407, 6.025, 0.819], [4.276, 8.744, 10.772], [1.339, 2.002, 7.606], [3.836, 4.361, 6.978], [6.479, 2.65, 8.117], [7.879, 4.209, 9.853], [3.568, 1.161, 6.292]], "Zr": [[6.764, 4.69, 8.162], [6.502, 2.673, 10.432], [3.733, 4.64, 2.423], [4.951, 10.543, 0.46], [7.45, 4.378, 2.878], [7.49, 6.734, 6.055], [4.686, 5.387, 5.435], [2.55, 2.038, 1.151], [10.434, 6.869, 7.639], [8.171, 1.493, 7.752]]}}, "run_times": ["melt and quench on the learned potential PET-MAD-S 1.6 (with VASP's single points, to correct its pressure), 6 runs (101 atoms): 9,499 to 10,037 s each on 4 vCPUs (AMD EPYC).", "r²SCAN+rVV10 relaxation in VASP, 6 runs (101 atoms): 288 to 2,576 s each on 16 vCPUs (AMD EPYC, Intel Xeon).", "r²SCAN response to a field in VASP, 4 runs (101 atoms): 2,012 to 4,145 s each on 16 vCPUs (AMD EPYC, Intel Xeon).", "r²SCAN+rVV10 force constants in VASP, 4 runs (101 atoms): 716 to 1,916 s each on 16 vCPUs (AMD EPYC, Intel Xeon).", "r²SCAN+rVV10 elastic constants in VASP, 6 runs (101 atoms): 792 to 3,445 s each on 16 vCPUs (AMD EPYC, Intel Xeon).", "HSE06 levels in VASP, 4 runs (101 atoms): 356 to 636 s each on 16 vCPUs (AMD EPYC).", "r²SCAN optical spectrum in VASP, 4 runs (101 atoms): 772 to 1,468 s each on 16 vCPUs (AMD EPYC, Intel Xeon)."]}